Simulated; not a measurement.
{"formula": "RbPuO4", "space_group": "P2_1/c", "property": "band gap", "method": {"name": "HSE06, without phonons or spin–orbit coupling", "program": "dft", "known_error": "We have no test on such magnets, and in our tests on four magnetic dioxides of actinides HSE06 missed the measured gap by 0.3 eV on average."}, "notes": ["The least direct gap is taken within one spin.", "Spin–orbit coupling, which is left out, splits a partly filled f shell, and may change this gap markedly.", "Coordinates of k are in the reciprocal axes of the conventional cell.", "The remaining notes are on the crystal's structure and ground state.", "A partly filled 5f shell has several states in r²SCAN, and a calculation can end in one that is up to 0.1 eV per atom above the lowest, with another gap and another ranking of the magnetic orders.", "r²SCAN puts the filled 5f levels of plutonium too high and the empty ones too low, so the real gap may be much wider than r²SCAN's, as it was by 1.5 to 2 eV in our tests of three dioxides.", "r²SCAN can choose the wrong magnetic order, or give one to a crystal that really has none."], "caution": "The crystal's structure or ground state is in some doubt; see the notes after the results.", "values": {"band_gap_eV": 3.2, "gap_type": "between opposite spins", "valence_top_at": "zone-boundary point k = (0.5, 0.5, 0)", "conduction_bottom_at": "Γ", "least_direct_gap_eV": 3.22, "least_direct_gap_at": "Γ", "band_gap_with_spin_orbit_eV": null}, "structure": {"cell": {"a": 6.111, "b": 8.124, "c": 8.203, "beta": 91.11}, "sites": [["Rb", "4e", 0.4839, 0.2035, 0.2467], ["Pu", "2a", 0, 0, 0], ["Pu", "2c", 0, 0, 0.5], ["O", "4e", 0.0917, 0.5193, 0.2273], ["O", "4e", 0.1107, 0.2249, 0.0038], ["O", "4e", 0.2723, 0.5714, 0.5517], ["O", "4e", 0.2734, 0.5543, 0.9407]], "relaxed_in": "r²SCAN", "starting_structure": "a guess, made by putting other elements into another crystal's structure, and relaxing or resizing it with learned potentials"}, "ground_state": {"method": "r²SCAN", "program": "dft", "energy_above_hull_meV_per_atom": 0, "band_gap_eV": 1.8, "band_gap_with_spin_orbit_eV": 0.99, "magnetic_order": "ferrimagnetic"}, "notes_on_the_results": {"notes": ["The valence top is in the spin of the positive moments, and the conduction bottom in the other.", "HSE06 with spin–orbit coupling isn't set up here for magnets. The change that the coupling makes in r²SCAN would leave a gap of 2.39 eV, but what it does to this partly filled shell there needn't hold in HSE06.", "The remaining notes are on the crystal's structure and ground state.", "The ground state's moments on plutonium are the spins alone, without the orbital moments that spin–orbit coupling brings. The real moments on plutonium, and their order, may be quite different, or they may vanish.", "Its opposed Pu moments are equal, as in an antiferromagnet, and it counts as ferrimagnetic only because no symmetry relates their sites."]}, "run_times": {"this_property": ["HSE06 single point, 2 runs (24 atoms, 16 k-points, spin-polarised): 3.2 to 6.4 min each on 16 vCPUs.", "PBEsol+U single point, 2 runs (24 atoms, 8 k-points, spin-polarised): 24 to 49 s each on 4 vCPUs.", "PBEsol+U search for the lowest filling of the orbitals (24 atoms, 8 k-points, spin-polarised, light settings): 43 s on 4 vCPUs (Intel Xeon).", "Together these used 2.7 vCPU-hours."]}}